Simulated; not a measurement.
{"formula": "La4Pd12P", "space_group": "I4mm", "property": "electric field gradients and quadrupole couplings", "method": {"name": "r²SCAN", "program": "dft", "known_error": "In our tests on 74 crystals, 83 quadrupole couplings of various elements lay typically 10% from the measured ones, and within 25% four times in five, though small ones can be far off."}, "notes": ["The gradients are for atoms at rest. Vzz is the tensor's principal value of largest size. A coupling is the size of eQVzz/h, for the isotope's tabulated quadrupole moment Q (Stone, IAEA, INDC(NDS)-0833, 2021). A site's number counts its element's sites in the structure's order."], "caution": "Some of these results are doubtful; see the notes after them.", "structure": {"cell": {"a": 8.557, "c": 8.582}, "sites": [["La", "8c", 0.2473, 0.2473, 0], ["Pd", "2a", 0, 0, 0.0453], ["Pd", "2a", 0, 0, 0.4857], ["Pd", "4b", 0, 0.5, -0.001], ["Pd", "8d", 0.2794, 0, 0.7463], ["Pd", "8d", 0.2503, 0, 0.2566], ["P", "2a", 0, 0, 0.7684]], "relaxed_in": "r²SCAN", "starting_structure": "a guess, made by putting other elements into another crystal's structure, and relaxing or resizing it with learned potentials"}, "values": {"sites": {"La": {"Vzz_1e21_V_per_m2": -2.15, "asymmetry": 0.01, "Vzz_axis": "at 89° to its shortest bond (to Pd)", "isotope": "139La", "quadrupole_coupling_size_MHz": 10.7, "highest_NQR_line_MHz": 2.29}, "Pd1": {"Vzz_1e21_V_per_m2": null}, "Pd2": {"Vzz_1e21_V_per_m2": null}, "Pd3": {"Vzz_1e21_V_per_m2": null}, "Pd4": {"Vzz_1e21_V_per_m2": null}, "Pd5": {"Vzz_1e21_V_per_m2": null}, "P": {"Vzz_1e21_V_per_m2": null}}}, "ground_state": {"method": "r²SCAN", "program": "dft", "energy_above_hull_meV_per_atom": 0, "magnetic_order": "none"}, "notes_on_the_results": {"notes": ["In 10²¹ V/m², Vzz comes out as −10.9 (asymmetry 0.00) at Pd1, −8.49 (asymmetry 0.00) at Pd2, −10.8 (asymmetry 0.19) at Pd3, −9.72 (asymmetry 0.00) at Pd4 and −10.7 (asymmetry 0.00) at Pd5. That isn't given as a value, since it's what is left of large parts that cancel, on which our codes have disagreed.", "In 10²¹ V/m², Vzz comes out as −0.01 (asymmetry 0.00) at P. That isn't given as a value, since it changes much with the k-points.", "Among the atoms of La, Vzz lies along 4 different directions.", "The remaining notes are on the crystal's structure and ground state.", "The crystal's relaxation moved far from the starting structure."]}, "run_times": {"this_property": ["r²SCAN single point with electric field gradients (17 atoms, 9×9×9 k-mesh): 30 s on 16 vCPUs (AMD EPYC).", "r²SCAN single point with electric field gradients (17 atoms, 256 k-points): 53 s on 4 vCPUs (AMD EPYC).", "Together these used 12 vCPU-minutes."]}}